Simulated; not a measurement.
{"formula": "C7H5Br2NO2", "space_group": "P-1", "property": "Bader charges", "method": {"name": "r²SCAN+rVV10, with Bader's analysis of the density", "program": "our DFT code", "known_error": "In our tests on over 100 crystals, our DFT code's and VASP's mean charges of an element differed by 0.01 e in the median, and by about 0.3 e at most, in perchlorates, where our DFT code's match a calculation with all the electrons."}, "notes": ["Sites are numbered by element in the order of the structure's list, and are given only where an element's atoms differ by 0.05 e or more.", "A Bader charge is not an oxidation state: in a salt it's usually smaller, and in an alloy it also counts how the atoms share the space.", "Our own script averages the atoms' charges, and gives any maximum of the density on a bond between two like atoms of a non-metal or metalloid to those atoms.", "The remaining notes are on the crystal's structure and ground state.", "In a crystal of molecules, the gap in r²SCAN+rVV10 was typically 35 to 45% narrower than by G₀W₀ in our tests."], "values": {"mean_charges_e": {"C": 0.17, "H": 0.32, "O": -0.99, "N": -0.68, "Br": -0.06}, "charges_of_unlike_sites_e": {"C1": 0.03, "C2": 0.63, "C3": -0.07, "C4": 0.02, "C5": -0.09, "C6": 0.05, "C7": 0.65, "H1": 0.1, "H2": 0.64, "H3": 0.11, "H4": 0.11, "H5": 0.64, "O1": -1.22, "O2": -0.77}, "mean_basin_volumes_Å3": {"C": 9.4, "H": 4.2, "O": 15.0, "N": 13.3, "Br": 35.2}}, "structure": {"cell": {"a": 4.253, "b": 8.66, "c": 11.623, "alpha": 74.47, "beta": 80.08, "gamma": 79.11}, "sites": [["C", "2i", 0.0299, 0.4862, 0.2223], ["C", "2i", 0.074, 0.2195, 0.8178], ["C", "2i", 0.0849, 0.7709, 0.2798], ["C", "2i", 0.1063, 0.3644, 0.8455], ["C", "2i", 0.1908, 0.482, 0.3169], ["C", "2i", 0.2177, 0.6229, 0.3478], ["C", "2i", 0.2835, 0.3629, 0.9415], ["H", "2i", 0.0061, 0.3754, 0.2003], ["H", "2i", 0.2986, 0.0946, 0.9482], ["H", "2i", 0.309, 0.4788, 0.956], ["H", "2i", 0.3422, 0.619, 0.4225], ["H", "2i", 0.3274, 0.8645, 0.873], ["O", "2i", 0.192, 0.0748, 0.884], ["O", "2i", 0.4196, 0.7531, 0.9091], ["N", "2i", 0.4131, 0.2281, 0.0053], ["Br", "2i", 0.1206, 0.9645, 0.3194], ["Br", "2i", 0.385, 0.2797, 0.4059]], "relaxed_in": "r²SCAN+rVV10", "starting_structure": "a measured one from the Crystallography Open Database"}, "ground_state": {"method": "r²SCAN+rVV10", "program": "our DFT code", "energy_above_hull_meV_per_atom": 372, "magnetic_order": "none"}, "run_times": {"this_property": ["Our DFT code, r²SCAN+rVV10 single point with Bader charges (34 atoms, 120 k-points): 24 s on 16 vCPUs (AMD EPYC)."]}}